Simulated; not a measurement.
{"formula": "Nb2Fe3Ir", "space_group": "P6_3/mmc", "property": "relaxed structure and formation energy", "method": {"name": "r²SCAN", "program": "dft", "known_error": "On magnetic metals in our tests, it missed measured formation enthalpies by 0.08 eV per atom and volumes by 2% on average. Its competing phases and elements may have used any of our builds. Put on one zero, their energies agreed within 0.13 meV per atom in nine of ten, but about one magnetic run in fifty ended in another state."}, "notes": ["A learned potential took the relaxation's first steps, and DFT finished it. No distortion of lower symmetry was looked for, except any that an order of spins or orbitals brings, so the crystal may be unstable against one.", "The values with spin–orbit coupling rest on a further run, with no atom moved and the spins started along c. All the others leave it out.", "The hull is built from a list of measured and predicted phases of these elements, in the same method. Most of those were relaxed by a learned potential and then loosely by DFT, which in a few left the potential's cell as it was.", "In our tests the cohesive energies of 22 transition metals missed by 0.4 eV per atom on average, and a compound carries its elements' errors in proportion.", "The states at the Fermi level are averaged over about 0.1 eV.", "The formation energy is relative to bcc Nb, ferromagnetic bcc Fe and fcc Ir.", "Our list of phases has no other structure of this formula, so none was compared.", "r²SCAN puts the magnetic metals Cr, Fe and Co too low in energy beside many of their compounds, so one that has been made can seem unstable, most of all where that element is among its competing phases. In our tests, the formation energies of CoSb, Co₂P, Zr₂Co, HfCo₂, FeGe, FeSi and Cr₃Si lay about 0.1 to 0.2 eV per atom above measured ones, but those of Pt's alloys with Cr or Fe (CrPt₃, FePt, FePt₃ and Fe₃Pt) lay about as far below.", "r²SCAN can give a metal moments that are too large, or that the real one lacks, and can choose the wrong order."], "values": {"formation_energy_eV_per_atom": -0.206, "energy_above_hull_meV_per_atom": 54, "cohesive_energy_eV_per_atom": 5.87, "band_gap_eV": 0.0, "states_at_fermi_level_per_eV_per_atom": 0.87, "unenhanced_sommerfeld_coefficient_mJ_per_K2_per_mol_of_atoms": 2.05, "density_g_per_cm3": 10.57, "volume_Å3_per_atom": 14.29, "magnetic_order": "antiferromagnetic", "kind_of_order_is_decided_in_this_method": true, "net_moment_μB_per_formula_unit": 0.0, "formation_energy_with_spin_orbit_eV_per_atom": -0.214, "band_gap_with_spin_orbit_eV": 0.0, "states_at_fermi_level_with_spin_orbit_per_eV_per_atom": 0.89, "dimensions_of_bonding": 3, "is_polar": false, "nearest_neighbours_Å": {"Fe–Fe": 2.37, "Fe–Ir": 2.52, "Nb–Fe": 2.85}, "neighbours": {"Nb": "9 Fe (3 at 2.85 and 6 at 2.93 Å), 3 Ir at 2.88 Å and 4 Nb (3 at 2.98 and 1 at 3.17 Å)", "Fe": "4 Fe (2 at 2.37 and 2 at 2.55 Å), 2 Ir at 2.52 Å and 6 Nb (2 at 2.85 and 4 at 2.93 Å) [icosahedron]", "Ir": "6 Fe at 2.52 Å and 6 Nb at 2.88 Å [icosahedron]"}, "lowest_mixture_of_other_formulas": [{"formula": "Fe", "share_of_atoms": 0.5}, {"formula": "Nb3Ir", "space_group": "Pm-3n", "share_of_atoms": 0.333, "formation_energy_eV_per_atom": -0.487, "structure_is_from": "the Materials Project"}, {"formula": "NbIr", "space_group": "Cmcm", "share_of_atoms": 0.167, "formation_energy_eV_per_atom": -0.59}], "energy_above_that_mixture_meV_per_atom": 54}, "structure": {"cell": {"a": 4.918, "c": 8.184}, "sites": [["Nb", "4f", "1/3", "2/3", 0.0561], ["Fe", "6h", 0.827, 0.654, 0.25], ["Ir", "2a", 0, 0, 0]], "relaxed_in": "r²SCAN", "before_relaxation": {"source": "a calculated one, made by putting other elements into a structure from the Materials Project or the Crystallography Open Database and relaxing it with the learned potential PET-OMat", "space_group": "P6_3/mmc", "cell": {"a": 4.802, "c": 8.256}, "sites": [["Nb", "4f", "1/3", "2/3", 0.0719], ["Fe", "6h", 0.8269, 0.6538, 0.25], ["Ir", "2a", 0, 0, 0]]}}, "run_times": {"relaxation_and_ground_state": ["The learned potential PET-OMat, first guess at the structure, which DFT may not use (12 atoms): 11 s on 4 vCPUs (AMD EPYC).", "r²SCAN single point, 5 runs (12 atoms): from 10 s (75 k-points, spin-polarised) to 24 s (320 k-points, spin-polarised, light settings) on 4 vCPUs (AMD EPYC), summing to 80 s.", "r²SCAN single point, 13 runs (spin-polarised): from 10 s (12 atoms, 600 k-points) to 30 s (24 atoms, 160 k-points, light settings) on 16 vCPUs (AMD EPYC), summing to 4.2 min.", "r²SCAN relaxation, 3 runs (12 atoms, 320 k-points, spin-polarised): from 15 s to 46 s (both of those: 6 steps) on 16 vCPUs (AMD EPYC), summing to 80 s.", "r²SCAN single point with band energies (12 atoms, 600 k-points, bands at 128 k-points, spin-polarised): 34 s on 16 vCPUs (AMD EPYC).", "r²SCAN single point with density of states (12 atoms, 144 k-points, 1,152-point k-mesh for the density of states, spin-polarised): 18 s on 16 vCPUs (AMD EPYC).", "r²SCAN+SOC single point with density of states (12 atoms, 144 k-points, 1,152-point k-mesh for the density of states): 56 s on 16 vCPUs (AMD EPYC).", "Together these used 2.1 vCPU-hours."]}}